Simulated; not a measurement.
{"formula": "Sr2MnGaO5", "space_group": "Ima2", "property": "band gap and magnetic moments under pressure", "method": {"name": "r²SCAN+U (U = 1.7 eV on Mn), from cells of slightly less and more volume with the shape and atoms relaxed, at 0 K", "program": "dft", "known_error": "In our tests of r²SCAN on nine mostly stiff crystals without moments, the gap's dE/d ln V was on average 1.0 eV from the measured one and its dE/dP 7 meV per GPa, though a soft crystal's error per GPa can be many times that, and those tests say nothing of a magnet's slopes."}, "notes": ["The remaining notes are on the crystal's structure and ground state.", "In our tests on oxides, the gap in r²SCAN with a U missed measured ones by 0.5 eV on average, and was about as often too wide as too narrow.", "r²SCAN+U can choose the wrong magnetic order, or give one to a crystal that really has none."], "caution": "The crystal's structure or ground state is in some doubt; see the notes after the results.", "structure": {"cell": {"a": 16.329, "b": 5.498, "c": 5.355}, "sites": [["Sr", "8c", 0.1121, 0.0135, 0], ["Mn", "4a", 0, 0, 0.4973], ["Ga", "4b", 0.25, 0.5695, 0.04], ["O", "4b", 0.25, 0.6222, 0.3882], ["O", "8c", 0.0049, 0.7484, 0.2483], ["O", "8c", 0.1457, 0.0422, 0.4804]], "relaxed_in": "r²SCAN+U (U = 1.7 eV on Mn)", "starting_structure": "a calculated one from the Materials Project"}, "values": {"gap_slope_with_pressure_meV_per_GPa": 20.5, "gap_slope_with_log_volume_eV": -2.59, "least_direct_gap_slope_with_log_volume_eV": -6.3, "log_moment_slope_with_log_volume": 0.25, "hydrostatic_bulk_modulus_GPa": 126}, "ground_state": {"method": "r²SCAN+U", "program": "dft", "energy_above_hull_meV_per_atom": 0, "band_gap_eV": 1.49, "magnetic_order": "antiferromagnetic"}, "notes_on_the_results": {"notes": ["With 2% less and more volume (steps of 0.02 in ln V), and the shape and atoms relaxed, in the same magnetic order, the pressure changes by +2.64 and −2.40 GPa, which is a bulk modulus of 126 GPa. Each 1% of volume changes a by 0.32%, b by 0.36% and c by 0.32%.", "The r²SCAN+U gap changes by +49 meV when squeezed and by −54 meV when stretched, so dE/d ln V is −2.59 eV and dE/dP is 20.5 meV per GPa.", "The least direct gap changes by +127 meV when squeezed and by −125 meV when stretched, so its dE/d ln V is −6.30 eV and its dE/dP is 50.0 meV per GPa.", "The integral of the spin density's size, which is 0.45 μB per atom, changes by −0.49% when squeezed and by +0.50% when stretched, so d ln m/d ln V is 0.25.", "The remaining notes are on the crystal's structure and ground state.", "The crystal's relaxation began in space group C2 with 18 atoms in the primitive cell, and ended within 0.03 Å of the higher symmetry of space group Ima2.", "Against the structure on which the magnetic orders were first compared, the lowest one's relaxation strains the crystal by up to 2.2% and shifts atoms by up to 0.06 Å."]}, "run_times": {"this_property": ["r²SCAN+U relaxation in a fixed cell, 7 runs (18 atoms, 147 k-points, spin-polarised): from 30 s (2 steps) to 74 s (6 steps) on 16 vCPUs (AMD EPYC), summing to 5.9 min.", "r²SCAN+U single point with band energies, 3 runs (18 atoms, 147 k-points, bands at 28 k-points, spin-polarised): 21 to 27 s each on 16 vCPUs (AMD EPYC), summing to 75 s.", "Together these used 1.9 vCPU-hours."]}}